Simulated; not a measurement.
{"material": "amorphous Al₀.₆Zr₀.₄O₁.₄₆N₀.₁₆ on InAs", "family": "amorphous insulators on silicon, germanium and other cubic channels", "design": {"channel": "InAs", "host": "Al", "guest": "Zr", "share": 0.4, "nitrogen": 0.1}, "what": "one periodic stack of amorphous Al₀.₆Zr₀.₄O₁.₄₆N₀.₁₆ and InAs(001), with two interfaces", "formula": "Al39In48Zr26As40N11O106", "method": "A stack is periodic, with two abrupt interfaces on InAs(001), and has no native oxide, interlayer, hydrogen or fixed charge. Both of the channel's faces end in In. The insulator has just enough extra anions to take the electrons of the faces' cut bonds. The insulator was melted and quenched between the faces by the learned potential PET-MAD, with every mass set to 25 u, under restraints that keep the channel whole, its back bonds free of anions, the anions apart and the film unpolarised. Then r²SCAN relaxed it for up to about eight steps at one k-point, with the channel's inner planes held, and lined up the two sides by the potentials at their atoms. The insulator's edges are medians over 6 cells of the glass alone, which PET-MAD quenched and r²SCAN relaxed. They are from PBE0 with 1/ε∞ of exact exchange, in one snapshot of PET-MAD's zero-point and 300 K vibrations. The channel's edges are HSE06's at r²SCAN's lattice, with the valence edge raised as spin–orbit coupling raises r²SCAN's. The code is our DFT code, but for the channel's lattice and spin–orbit shift and the glass's ε∞, which are VASP's.", "check_against_measurements": {"summary": "This method failed its check, against internal photoemission from one group on 12 channels and photoemission from seven groups on silicon. Between channels, a change in the insulator's conduction edge over the channel's valence edge was 0.68 eV off (root mean square), where 0.5 was allowed and predicting no change gives 0.70. A change of insulator was 0.69 eV off for electrons, against 0.64, and 0.87 for holes, against 0.92. Without silica, both were about twice as far off as predicting no change. Against internal photoemission, the conduction edges of insulators other than silica lay 0.5 eV too low on silicon, on average, and 0.5 eV too high on germanium. Barriers for holes were 0.7 eV too high on average, and Al₂O₃'s and HfO₂'s on silicon 0.9 to 2.3 eV too high. Nine of the alloy channels weren't compared, SiGe among them. The channel's gap, which the barrier for electrons subtracts, is unchecked, as are the density, the permittivity and the bonds.", "properties": {}}, "caveats": ["The potential feels no long-range field, and it sets where the ions near the interface end up, and so the interface's dipole. Melting eight pairs again in r²SCAN moved their mean barriers by up to 0.7 eV, and the standard errors leave that out.", "A stack has a gap if r²SCAN gives it over 0.3 eV at its one k-point. The others are averaged in, and the mean is unsound if they are the majority.", "By our own rule, a cell is partly crystallised if its cations' strongest Bragg peak is over half a perfect crystal's. Glassy ones have 0.15 to 0.4 of it, and some lie between.", "The hybrid's gaps of these glasses can miss those of real films by about 2 eV either way. Silica's is 9.9 eV against a measured 8.9 (Afanas'ev and Stesmans, 2000)."], "against_photoemission": "This very pair wasn't compared. In the check's Al₂O₃ on InAs, the insulator's conduction edge over the channel's valence edge is 0.26 eV above one group's measured value, and the barrier for holes is 0.80 eV above what follows from that group's gap of the insulator. Nitrogen moves the valence edge, and this design may miss by another amount.", "this_stack": {"electron_barrier_ev": 3.769, "hole_barrier_ev": 1.758, "r2scan_gap_at_one_k_point_ev": 0.897}, "mean_of_all_stacks": {"electron_barrier_ev": 3.157, "hole_barrier_ev": 2.363, "percent_with_a_gap": 100.0}, "partly_crystallised": false, "strongest_bragg_peak_of_the_cations": 0.167, "mean_atom_of_the_channel_faces": {"bonds_to_insulator_anions": 2.0, "bonds_to_insulator_cations": 0.375, "bonds_along_the_face": 0.0, "share_with_under_four_bonds": 0.062}, "largest_force_left_ev_angstrom": 0.164, "quench_ps": 14.4, "structure_from_learned_potential": {"lattice_angstrom": [[12.219, 0.0, 0.0], [0.0, 12.219, 0.0], [0.0, 0.0, 32.717]], "sites_fractional": [["In", 0.962, 0.9546, 0.4731], ["In", 0.2751, 0.2625, 0.447], ["In", 0.9814, 0.4883, 0.456], ["In", 0.2642, 0.7654, 0.4647], ["In", 0.5023, 0.0147, 0.4665], ["In", 0.7759, 0.2653, 0.4597], ["In", 0.5109, 0.5622, 0.4736], ["In", 0.7627, 0.7278, 0.478], ["As", 0.1214, 0.3752, 0.4148], ["As", 0.3818, 0.1124, 0.4118], ["As", 0.1208, 0.8805, 0.4231], ["As", 0.3811, 0.6368, 0.4175], ["As", 0.6208, 0.3902, 0.4263], ["As", 0.8754, 0.1073, 0.4217], ["As", 0.6345, 0.8752, 0.4282], ["As", 0.8648, 0.6291, 0.4154], ["In", 0.9935, 0.2402, 0.3727], ["In", 0.2416, 0.9924, 0.3711], ["In", 0.0019, 0.7508, 0.3734], ["In", 0.2544, 0.5055, 0.3724], ["In", 0.511, 0.2605, 0.3741], ["In", 0.7433, 0.9963, 0.3738], ["In", 0.5108, 0.7622, 0.374], ["In", 0.7436, 0.4955, 0.3726], ["As", 0.125, 0.125, 0.3268], ["As", 0.375, 0.375, 0.3268], ["As", 0.125, 0.625, 0.3268], ["As", 0.375, 0.875, 0.3268], ["As", 0.625, 0.125, 0.3268], ["As", 0.875, 0.375, 0.3268], ["As", 0.625, 0.625, 0.3268], ["As", 0.875, 0.875, 0.3268], ["In", 0.0, 0.0, 0.2801], ["In", 0.25, 0.25, 0.2801], ["In", 0.0, 0.5, 0.2801], ["In", 0.25, 0.75, 0.2801], ["In", 0.5, 0.0, 0.2801], ["In", 0.75, 0.25, 0.2801], ["In", 0.5, 0.5, 0.2801], ["In", 0.75, 0.75, 0.2801], ["As", 0.125, 0.375, 0.2334], ["As", 0.375, 0.125, 0.2334], ["As", 0.125, 0.875, 0.2334], ["As", 0.375, 0.625, 0.2334], ["As", 0.625, 0.375, 0.2334], ["As", 0.875, 0.125, 0.2334], ["As", 0.625, 0.875, 0.2334], ["As", 0.875, 0.625, 0.2334], ["In", 0.0, 0.25, 0.1867], ["In", 0.25, 0.0, 0.1867], ["In", 0.0, 0.75, 0.1867], ["In", 0.25, 0.5, 0.1867], ["In", 0.5, 0.25, 0.1867], ["In", 0.75, 0.0, 0.1867], ["In", 0.5, 0.75, 0.1867], ["In", 0.75, 0.5, 0.1867], ["As", 0.125, 0.125, 0.14], ["As", 0.375, 0.375, 0.14], ["As", 0.125, 0.625, 0.14], ["As", 0.375, 0.875, 0.14], ["As", 0.625, 0.125, 0.14], ["As", 0.875, 0.375, 0.14], ["As", 0.625, 0.625, 0.14], ["As", 0.875, 0.875, 0.14], ["In", 0.9931, 0.0053, 0.0953], ["In", 0.2481, 0.2549, 0.0906], ["In", 0.9986, 0.5005, 0.0926], ["In", 0.2411, 0.7606, 0.0924], ["In", 0.4963, 0.0032, 0.0937], ["In", 0.7429, 0.2571, 0.094], ["In", 0.4939, 0.5029, 0.0942], ["In", 0.76, 0.7418, 0.0955], ["As", 0.1132, 0.3769, 0.0421], ["As", 0.3777, 0.1255, 0.0434], ["As", 0.1074, 0.8854, 0.0452], ["As", 0.3781, 0.637, 0.0478], ["As", 0.6088, 0.3724, 0.0463], ["As", 0.8603, 0.1221, 0.05], ["As", 0.6236, 0.8597, 0.0532], ["As", 0.8698, 0.6198, 0.0424], ["In", 0.9863, 0.2249, 0.9979], ["In", 0.2286, 0.0211, 0.9992], ["In", 0.9917, 0.748, 0.9959], ["In", 0.2293, 0.5376, 0.0056], ["In", 0.5053, 0.2427, 0.9917], ["In", 0.7411, 0.9753, 0.0059], ["In", 0.526, 0.7348, 0.9995], ["In", 0.7213, 0.504, 0.0007], ["Al", 0.282, 0.7761, 0.6298], ["Al", 0.1157, 0.1824, 0.6541], ["O", 0.5106, 0.6293, 0.8835], ["O", 0.2372, 0.9345, 0.6791], ["O", 0.5911, 0.1384, 0.6757], ["O", 0.7963, 0.5391, 0.6388], ["O", 0.4376, 0.7319, 0.8127], ["Al", 0.154, 0.0008, 0.7181], ["O", 0.637, 0.8916, 0.7171], ["O", 0.7698, 0.4065, 0.7844], ["Al", 0.6343, 0.2777, 0.8978], ["Zr", 0.308, 0.9765, 0.7984], ["O", 0.3269, 0.6709, 0.9417], ["O", 0.7994, 0.4937, 0.7126], ["O", 0.1725, 0.471, 0.6456], ["Zr", 0.2786, 0.6085, 0.5474], ["O", 0.4357, 0.0413, 0.912], ["Al", 0.8932, 0.268, 0.8988], ["Al", 0.5535, 0.9495, 0.9258], ["O", 0.2478, 0.1886, 0.8933], ["Zr", 0.3104, 0.362, 0.6712], ["O", 0.1415, 0.6751, 0.9767], ["O", 0.9777, 0.7562, 0.8506], ["Al", 0.3841, 0.8839, 0.554], ["O", 0.3962, 0.9947, 0.5189], ["O", 0.3772, 0.3667, 0.4743], ["Al", 0.5157, 0.3743, 0.8379], ["Al", 0.56, 0.017, 0.706], ["Zr", 0.4633, 0.6223, 0.6463], ["N", 0.1879, 0.3127, 0.7818], ["O", 0.8672, 0.933, 0.7052], ["O", 0.9607, 0.3114, 0.7323], ["O", 0.7058, 0.67, 0.7645], ["O", 0.0325, 0.003, 0.826], ["Al", 0.7174, 0.925, 0.8467], ["Al", 0.7288, 0.1895, 0.6652], ["O", 0.6816, 0.2978, 0.6315], ["Zr", 0.0287, 0.6884, 0.5277], ["Al", 0.5943, 0.7573, 0.5506], ["Al", 0.8512, 0.5535, 0.588], ["Zr", 0.2395, 0.4509, 0.8103], ["Zr", 0.3719, 0.3703, 0.5341], ["O", 0.7214, 0.2943, 0.7081], ["O", 0.8726, 0.2287, 0.9515], ["Al", 0.0427, 0.7475, 0.6113], ["O", 0.2144, 0.8039, 0.809], ["O", 0.9425, 0.4306, 0.5773], ["O", 0.3519, 0.5205, 0.6788], ["Zr", 0.6607, 0.518, 0.7705], ["Al", 0.9263, 0.6925, 0.8951], ["Al", 0.0108, 0.4434, 0.8873], ["N", 0.6193, 0.6667, 0.5059], ["O", 0.845, 0.9173, 0.8033], ["O", 0.7505, 0.0785, 0.6281], ["Zr", 0.8686, 0.0827, 0.8267], ["Al", 0.7527, 0.137, 0.942], ["O", 0.5454, 0.5132, 0.8136], ["N", 0.7467, 0.4941, 0.5537], ["O", 0.5263, 0.8808, 0.5634], ["O", 0.0417, 0.9992, 0.9151], ["O", 0.8623, 0.9486, 0.5859], ["O", 0.5541, 0.4838, 0.6267], ["O", 0.9177, 0.7585, 0.7612], ["O", 0.3393, 0.6655, 0.6016], ["O", 0.166, 0.7526, 0.8997], ["Al", 0.4001, 0.1821, 0.9001], ["Al", 0.826, 0.3669, 0.7386], ["O", 0.0791, 0.8362, 0.5679], ["Al", 0.2569, 0.7649, 0.8578], ["O", 0.1461, 0.1725, 0.9782], ["Al", 0.9454, 0.1633, 0.7252], ["O", 0.413, 0.1009, 0.6039], ["O", 0.3225, 0.8968, 0.604], ["O", 0.6611, 0.8734, 0.6357], ["N", 0.9057, 0.8105, 0.5044], ["O", 0.7979, 0.7359, 0.692], ["O", 0.7587, 0.1994, 0.8904], ["O", 0.8965, 0.3647, 0.4852], ["O", 0.2329, 0.4581, 0.9477], ["Al", 0.4299, 0.5921, 0.8336], ["O", 0.3772, 0.826, 0.88], ["O", 0.0589, 0.101, 0.6997], ["Zr", 0.0613, 0.0048, 0.5711], ["O", 0.4373, 0.9773, 0.6813], ["Al", 0.4451, 0.1081, 0.5466], ["Zr", 0.6697, 0.5577, 0.9083], ["Al", 0.4425, 0.7251, 0.9148], ["O", 0.3772, 0.4243, 0.8418], ["Zr", 0.0048, 0.8465, 0.8034], ["O", 0.2536, 0.1358, 0.6485], ["O", 0.8887, 0.3913, 0.8733], ["N", 0.503, 0.8257, 0.9487], ["O", 0.1573, 0.2929, 0.6906], ["O", 0.9323, 0.7955, 0.9372], ["O", 0.0154, 0.5786, 0.9087], ["Al", 0.8522, 0.6024, 0.6832], ["O", 0.4879, 0.3242, 0.6717], ["N", 0.4372, 0.5306, 0.5324], ["O", 0.0558, 0.3302, 0.9202], ["O", 0.1186, 0.6178, 0.5771], ["N", 0.2357, 0.0661, 0.7558], ["O", 0.3353, 0.7743, 0.5243], ["Al", 0.8437, 0.3929, 0.5351], ["N", 0.2562, 0.9176, 0.952], ["O", 0.5406, 0.3286, 0.5617], ["Zr", 0.5363, 0.2684, 0.7293], ["O", 0.5821, 0.448, 0.7226], ["O", 0.0187, 0.0949, 0.6235], ["O", 0.95, 0.561, 0.5109], ["Zr", 0.1667, 0.5948, 0.6922], ["O", 0.9667, 0.1747, 0.866], ["O", 0.6539, 0.8373, 0.8098], ["Al", 0.6246, 0.2263, 0.5375], ["O", 0.368, 0.273, 0.7287], ["O", 0.9923, 0.6374, 0.6855], ["O", 0.588, 0.669, 0.6789], ["O", 0.7893, 0.6517, 0.8903], ["O", 0.7553, 0.4589, 0.9431], ["O", 0.3818, 0.2585, 0.9471], ["O", 0.2042, 0.064, 0.575], ["O", 0.1369, 0.4689, 0.8606], ["O", 0.565, 0.6682, 0.5915], ["Al", 0.3534, 0.8698, 0.7025], ["O", 0.3257, 0.5793, 0.7869], ["Zr", 0.7559, 0.8209, 0.7598], ["O", 0.6167, 0.4118, 0.8786], ["O", 0.5484, 0.2942, 0.7912], ["O", 0.3618, 0.8577, 0.7546], ["O", 0.1718, 0.6518, 0.4978], ["N", 0.9143, 0.6929, 0.5844], ["Zr", 0.5892, 0.5187, 0.5653], ["Zr", 0.2058, 0.2897, 0.9405], ["Al", 0.9135, 0.9367, 0.9218], ["Al", 0.3116, 0.7238, 0.7739], ["Zr", 0.6702, 0.437, 0.6683], ["O", 0.6363, 0.2399, 0.9508], ["Zr", 0.5356, 0.126, 0.8149], ["O", 0.7181, 0.8319, 0.5521], ["O", 0.7547, 0.2672, 0.5259], ["O", 0.3385, 0.207, 0.5436], ["N", 0.5135, 0.2288, 0.8681], ["Al", 0.8589, 0.8196, 0.5603], ["O", 0.9887, 0.8603, 0.6441], ["O", 0.1551, 0.7274, 0.6458], ["Zr", 0.9742, 0.8079, 0.7037], ["O", 0.8921, 0.1354, 0.7725], ["O", 0.5932, 0.1192, 0.5732], ["O", 0.8289, 0.9575, 0.8792], ["O", 0.2935, 0.6232, 0.8607], ["O", 0.6454, 0.0321, 0.9542], ["Zr", 0.8929, 0.0074, 0.6489], ["O", 0.5984, 0.8984, 0.8776], ["Al", 0.2838, 0.2043, 0.7673], ["O", 0.2306, 0.7024, 0.7287], ["Al", 0.2668, 0.1875, 0.5936], ["Al", 0.3264, 0.9484, 0.9051], ["O", 0.8595, 0.1528, 0.6833], ["O", 0.538, 0.1567, 0.5024], ["O", 0.3566, 0.3108, 0.613], ["O", 0.0166, 0.0544, 0.5177], ["O", 0.0761, 0.8935, 0.741], ["Al", 0.666, 0.7882, 0.6777], ["O", 0.4693, 0.9681, 0.8173], ["O", 0.8486, 0.017, 0.9597], ["O", 0.3673, 0.1459, 0.8075], ["Zr", 0.6775, 0.9664, 0.59], ["Zr", 0.1912, 0.5816, 0.907], ["Al", 0.3325, 0.0137, 0.6414], ["O", 0.1287, 0.4914, 0.7372], ["O", 0.3802, 0.7607, 0.6694], ["Zr", 0.1079, 0.0812, 0.8732], ["Al", 0.2248, 0.7756, 0.9498], ["N", 0.2286, 0.4426, 0.5483], ["O", 0.6951, 0.0626, 0.8261], ["O", 0.2455, 0.9833, 0.8606], ["Zr", 0.1109, 0.4313, 0.5912], ["O", 0.1402, 0.2695, 0.6066], ["Zr", 0.5162, 0.2418, 0.6205], ["Al", 0.1042, 0.3504, 0.7369], ["O", 0.5497, 0.1051, 0.75], ["O", 0.6131, 0.6101, 0.9686], ["Al", 0.5208, 0.8391, 0.8328]]}, "structure_after_r2scan": {"lattice_angstrom": [[12.219, 0.0, 0.0], [0.0, 12.219, 0.0], [0.0, 0.0, 32.717]], "sites_fractional": [["In", 0.9643, 0.9535, 0.4743], ["In", 0.265, 0.2549, 0.4476], ["In", 0.9817, 0.4932, 0.4549], ["In", 0.2705, 0.7609, 0.4638], ["In", 0.5089, 0.0148, 0.4664], ["In", 0.7843, 0.2642, 0.4604], ["In", 0.5275, 0.5612, 0.472], ["In", 0.791, 0.7025, 0.484], ["As", 0.1214, 0.3776, 0.4147], ["As", 0.381, 0.1101, 0.4129], ["As", 0.1247, 0.8791, 0.424], ["As", 0.3889, 0.6341, 0.4172], ["As", 0.6257, 0.385, 0.4269], ["As", 0.8781, 0.1049, 0.4216], ["As", 0.6389, 0.8714, 0.43], ["As", 0.865, 0.6299, 0.4125], ["In", 0.9938, 0.2406, 0.3732], ["In", 0.2424, 0.9922, 0.3715], ["In", 0.0052, 0.7534, 0.3737], ["In", 0.2576, 0.5068, 0.373], ["In", 0.5085, 0.2585, 0.3754], ["In", 0.7404, 0.994, 0.3748], ["In", 0.5142, 0.7659, 0.3747], ["In", 0.7424, 0.4934, 0.3725], ["As", 0.125, 0.125, 0.3268], ["As", 0.375, 0.375, 0.3268], ["As", 0.125, 0.625, 0.3268], ["As", 0.375, 0.875, 0.3268], ["As", 0.625, 0.125, 0.3268], ["As", 0.875, 0.375, 0.3268], ["As", 0.625, 0.625, 0.3268], ["As", 0.875, 0.875, 0.3268], ["In", 0.0, 0.0, 0.2801], ["In", 0.25, 0.25, 0.2801], ["In", 0.0, 0.5, 0.2801], ["In", 0.25, 0.75, 0.2801], ["In", 0.5, 0.0, 0.2801], ["In", 0.75, 0.25, 0.2801], ["In", 0.5, 0.5, 0.2801], ["In", 0.75, 0.75, 0.2801], ["As", 0.125, 0.375, 0.2334], ["As", 0.375, 0.125, 0.2334], ["As", 0.125, 0.875, 0.2334], ["As", 0.375, 0.625, 0.2334], ["As", 0.625, 0.375, 0.2334], ["As", 0.875, 0.125, 0.2334], ["As", 0.625, 0.875, 0.2334], ["As", 0.875, 0.625, 0.2334], ["In", 0.0, 0.25, 0.1867], ["In", 0.25, 0.0, 0.1867], ["In", 0.0, 0.75, 0.1867], ["In", 0.25, 0.5, 0.1867], ["In", 0.5, 0.25, 0.1867], ["In", 0.75, 0.0, 0.1867], ["In", 0.5, 0.75, 0.1867], ["In", 0.75, 0.5, 0.1867], ["As", 0.125, 0.125, 0.14], ["As", 0.375, 0.375, 0.14], ["As", 0.125, 0.625, 0.14], ["As", 0.375, 0.875, 0.14], ["As", 0.625, 0.125, 0.14], ["As", 0.875, 0.375, 0.14], ["As", 0.625, 0.625, 0.14], ["As", 0.875, 0.875, 0.14], ["In", 0.9936, 0.0046, 0.0946], ["In", 0.2503, 0.2525, 0.0903], ["In", 0.9998, 0.4993, 0.0926], ["In", 0.2428, 0.7588, 0.0923], ["In", 0.4969, 0.0026, 0.0937], ["In", 0.7451, 0.255, 0.0939], ["In", 0.4959, 0.5011, 0.0942], ["In", 0.7623, 0.7398, 0.0956], ["As", 0.1164, 0.3763, 0.0424], ["As", 0.3805, 0.1239, 0.0429], ["As", 0.1094, 0.8825, 0.0451], ["As", 0.3823, 0.637, 0.0483], ["As", 0.61, 0.3689, 0.0467], ["As", 0.8643, 0.1247, 0.0488], ["As", 0.6254, 0.859, 0.0545], ["As", 0.8726, 0.6186, 0.0426], ["In", 0.9942, 0.2287, 0.9965], ["In", 0.232, 0.0161, 0.999], ["In", 0.9978, 0.7434, 0.9958], ["In", 0.2366, 0.5343, 0.006], ["In", 0.5126, 0.2364, 0.9915], ["In", 0.7434, 0.9746, 0.0075], ["In", 0.5329, 0.7313, 0.0003], ["In", 0.7247, 0.5004, 0.0017], ["Al", 0.2944, 0.7622, 0.6245], ["Al", 0.1267, 0.1747, 0.6544], ["O", 0.5183, 0.6255, 0.8846], ["O", 0.2408, 0.9221, 0.6805], ["O", 0.5965, 0.128, 0.6773], ["O", 0.8085, 0.5298, 0.6391], ["O", 0.4447, 0.7262, 0.8138], ["Al", 0.1601, 0.991, 0.7189], ["O", 0.6426, 0.8812, 0.7191], ["O", 0.7801, 0.399, 0.7855], ["Al", 0.6405, 0.2721, 0.8986], ["Zr", 0.314, 0.9716, 0.7984], ["O", 0.3343, 0.6655, 0.943], ["O", 0.8102, 0.4856, 0.7129], ["O", 0.1836, 0.4666, 0.6448], ["Zr", 0.2921, 0.5935, 0.5435], ["O", 0.4401, 0.0367, 0.9133], ["Al", 0.8981, 0.261, 0.8985], ["Al", 0.5588, 0.9467, 0.9276], ["O", 0.2531, 0.183, 0.8939], ["Zr", 0.3239, 0.3551, 0.6739], ["O", 0.1475, 0.6703, 0.9775], ["O", 0.9862, 0.7475, 0.8514], ["Al", 0.3943, 0.8759, 0.5526], ["O", 0.4069, 0.9895, 0.5191], ["O", 0.3821, 0.3521, 0.4698], ["Al", 0.5233, 0.3675, 0.8389], ["Al", 0.5608, 0.0045, 0.7076], ["Zr", 0.4758, 0.6137, 0.6446], ["N", 0.1989, 0.3135, 0.781], ["O", 0.8704, 0.9297, 0.7056], ["O", 0.9712, 0.3065, 0.7328], ["O", 0.711, 0.6622, 0.7658], ["O", 0.0369, 0.9948, 0.8276], ["Al", 0.7234, 0.9201, 0.8483], ["Al", 0.7362, 0.18, 0.6673], ["O", 0.6918, 0.2876, 0.6332], ["Zr", 0.0439, 0.6857, 0.5296], ["Al", 0.6071, 0.7493, 0.5508], ["Al", 0.8639, 0.5464, 0.5888], ["Zr", 0.2487, 0.4458, 0.8126], ["Zr", 0.3913, 0.3579, 0.5292], ["O", 0.7282, 0.2849, 0.7102], ["O", 0.8795, 0.2216, 0.9511], ["Al", 0.0469, 0.7511, 0.6148], ["O", 0.2218, 0.7957, 0.8093], ["O", 0.9577, 0.4264, 0.5744], ["O", 0.3619, 0.5152, 0.6784], ["Zr", 0.6695, 0.5095, 0.7726], ["Al", 0.9329, 0.6864, 0.8958], ["Al", 0.0175, 0.4375, 0.8898], ["N", 0.6356, 0.6591, 0.5065], ["O", 0.8496, 0.9108, 0.8049], ["O", 0.7577, 0.0678, 0.6312], ["Zr", 0.8749, 0.0761, 0.8267], ["Al", 0.759, 0.1319, 0.9427], ["O", 0.5517, 0.5068, 0.8149], ["N", 0.7598, 0.4872, 0.5542], ["O", 0.5365, 0.8716, 0.5624], ["O", 0.047, 0.9946, 0.9175], ["O", 0.8719, 0.9423, 0.5888], ["O", 0.5657, 0.4746, 0.6261], ["O", 0.9205, 0.7527, 0.7632], ["O", 0.3516, 0.651, 0.5976], ["O", 0.1749, 0.7467, 0.9006], ["Al", 0.4058, 0.1767, 0.9004], ["Al", 0.8353, 0.3597, 0.7394], ["O", 0.0864, 0.8303, 0.5691], ["Al", 0.2645, 0.7592, 0.8583], ["O", 0.1546, 0.1706, 0.9794], ["Al", 0.956, 0.1589, 0.7258], ["O", 0.4246, 0.0877, 0.606], ["O", 0.3294, 0.888, 0.6022], ["O", 0.6616, 0.8632, 0.6374], ["N", 0.9184, 0.8106, 0.5069], ["O", 0.8056, 0.7275, 0.6924], ["O", 0.7636, 0.1929, 0.8908], ["O", 0.9038, 0.3671, 0.4854], ["O", 0.2418, 0.4538, 0.9488], ["Al", 0.438, 0.587, 0.835], ["O", 0.3854, 0.82, 0.8809], ["O", 0.0653, 0.0913, 0.6995], ["Zr", 0.0722, 0.0027, 0.571], ["O", 0.4402, 0.9593, 0.6834], ["Al", 0.4587, 0.0979, 0.5491], ["Zr", 0.6769, 0.5523, 0.909], ["Al", 0.4504, 0.72, 0.9164], ["O", 0.3853, 0.418, 0.8436], ["Zr", 0.0112, 0.8392, 0.8045], ["O", 0.2592, 0.1184, 0.6481], ["O", 0.897, 0.3857, 0.8744], ["N", 0.5112, 0.8213, 0.9497], ["O", 0.1686, 0.2848, 0.6909], ["O", 0.9379, 0.7897, 0.9374], ["O", 0.0219, 0.5735, 0.9104], ["Al", 0.863, 0.5946, 0.6832], ["O", 0.5057, 0.3212, 0.6735], ["N", 0.4531, 0.5195, 0.5289], ["O", 0.0621, 0.326, 0.9232], ["O", 0.135, 0.597, 0.5719], ["N", 0.2373, 0.0617, 0.7571], ["O", 0.3436, 0.7673, 0.5225], ["Al", 0.8531, 0.383, 0.5363], ["N", 0.2622, 0.9117, 0.9526], ["O", 0.554, 0.321, 0.5626], ["Zr", 0.5474, 0.2597, 0.7307], ["O", 0.5931, 0.4421, 0.7244], ["O", 0.0294, 0.0913, 0.6229], ["O", 0.939, 0.5838, 0.5052], ["Zr", 0.1838, 0.5908, 0.6893], ["O", 0.9734, 0.1689, 0.8662], ["O", 0.6578, 0.8304, 0.8125], ["Al", 0.6375, 0.2178, 0.5394], ["O", 0.378, 0.2642, 0.7287], ["O", 0.0024, 0.6379, 0.6846], ["O", 0.5973, 0.6574, 0.6792], ["O", 0.7958, 0.6467, 0.8908], ["O", 0.7648, 0.4572, 0.9446], ["O", 0.3888, 0.254, 0.9473], ["O", 0.2139, 0.0618, 0.5716], ["O", 0.1447, 0.4617, 0.8633], ["O", 0.5752, 0.6587, 0.5908], ["Al", 0.3474, 0.8425, 0.7038], ["O", 0.3302, 0.574, 0.7873], ["Zr", 0.7572, 0.8135, 0.7627], ["O", 0.6246, 0.4062, 0.8797], ["O", 0.5571, 0.2879, 0.7923], ["O", 0.3719, 0.8552, 0.7561], ["O", 0.1797, 0.6431, 0.4955], ["N", 0.9296, 0.6862, 0.5857], ["Zr", 0.6022, 0.5089, 0.5648], ["Zr", 0.2146, 0.285, 0.9411], ["Al", 0.9186, 0.9316, 0.9229], ["Al", 0.3236, 0.7194, 0.775], ["Zr", 0.6776, 0.4284, 0.6695], ["O", 0.6449, 0.2383, 0.9518], ["Zr", 0.5422, 0.1189, 0.8158], ["O", 0.7311, 0.8207, 0.5559], ["O", 0.7676, 0.2584, 0.5265], ["O", 0.357, 0.2011, 0.5468], ["N", 0.5202, 0.2234, 0.869], ["Al", 0.8722, 0.8155, 0.5624], ["O", 0.0024, 0.8598, 0.6474], ["O", 0.1678, 0.7155, 0.6414], ["Zr", 0.9731, 0.8031, 0.706], ["O", 0.9002, 0.1292, 0.7726], ["O", 0.6045, 0.1109, 0.5747], ["O", 0.8353, 0.9536, 0.8804], ["O", 0.3013, 0.6172, 0.8617], ["O", 0.6478, 0.0318, 0.9563], ["Zr", 0.9049, 0.006, 0.6506], ["O", 0.6047, 0.8972, 0.8795], ["Al", 0.2906, 0.1993, 0.7675], ["O", 0.2591, 0.7071, 0.7246], ["Al", 0.28, 0.178, 0.5952], ["Al", 0.3322, 0.943, 0.9056], ["O", 0.8705, 0.1515, 0.6836], ["O", 0.5508, 0.151, 0.5036], ["O", 0.3688, 0.2954, 0.6184], ["O", 0.0193, 0.0535, 0.5188], ["O", 0.0814, 0.8843, 0.7426], ["Al", 0.6723, 0.7789, 0.6795], ["O", 0.4741, 0.9636, 0.8199], ["O", 0.8509, 0.0097, 0.9606], ["O", 0.3742, 0.1404, 0.8073], ["Zr", 0.6866, 0.9561, 0.5925], ["Zr", 0.1984, 0.5768, 0.9081], ["Al", 0.3416, 0.9985, 0.6435], ["O", 0.1379, 0.4897, 0.7324], ["O", 0.3908, 0.7516, 0.6646], ["Zr", 0.1129, 0.0729, 0.8744], ["Al", 0.2319, 0.7701, 0.9509], ["N", 0.2495, 0.4262, 0.5474], ["O", 0.7017, 0.0569, 0.8267], ["O", 0.2506, 0.9753, 0.8614], ["Zr", 0.1273, 0.4222, 0.5899], ["O", 0.1544, 0.2622, 0.6072], ["Zr", 0.5269, 0.231, 0.6228], ["Al", 0.114, 0.3486, 0.7361], ["O", 0.5554, 0.0957, 0.7511], ["O", 0.6159, 0.6038, 0.9693], ["Al", 0.5244, 0.8347, 0.8358]]}, "definitions": "The barrier for holes is the channel's valence edge less the insulator's, and that for electrons is the insulator's conduction edge less the channel's. By our own rule, the glass's valence edge passes over one filled level for every 20 anions, which in oxides usually puts it 0.2 to 0.7 eV under the highest, and with nitrogen can put it further. Its conduction edge passes over up to as many empty levels that are spread over fewer than ten atoms.", "run_times": ["r²SCAN and HSE06 on the channel's crystal in our DFT code (8 atoms): 52 s on 16 vCPUs (AMD EPYC).", "melt, quench and vibrations of the glass with PET-MAD, 6 runs (118 atoms): 1,166 to 4,016 s each on 4 vCPUs (AMD EPYC, Intel Xeon).", "r²SCAN relaxation of the glass in our DFT code, 6 runs (118 atoms): 136 to 766 s each on 16 vCPUs (AMD EPYC, Intel Xeon).", "levels of the glass in our DFT code, once with HSE06 and twice with dielectric-dependent PBE0, 6 runs (118 atoms): 195 to 764 s each on 16 vCPUs (AMD EPYC, Intel Xeon).", "melt and quench of the insulator on the channel with PET-MAD, 10 runs (270 atoms): 1,027 to 1,771 s each on 16 vCPUs (AMD EPYC).", "r²SCAN relaxation of the stack in our DFT code, 10 runs (270 atoms): 375 to 849 s each on 16 vCPUs (AMD EPYC, Intel Xeon)."]}